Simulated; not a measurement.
{"step": "Al(CH3)2Cl2* → Al(CH3)2Cl* + Cl*", "face": "IrAl(110)", "about": "Part of a network of reactions for the thermal atomic layer deposition of IrAl on itself. The slab was cut from the crystal at rev-vdW-DF2's lattice (a = 3.006 Å), and is 6.5 Å thick, with its lowest 50% of atoms held and Al and Ir outermost. In rev-vdW-DF2 it had the lowest surface energy, by only 1 to 3%, of 8 endings of 5 low-index faces that aren't polar, each in its smallest cell, at chemical potentials midway between those of the film's equilibria with its two neighbouring solids. In rev-vdW-DF2's tests of this slab with Cl, CO and an adatom, a finer k-mesh than the energies' moved an energy of adsorption by up to 0.04 eV (2.2%), a wider cell (where the site was the same) by 0.02 eV (1.0%), and more held layers by 0.08 eV (4.1%), where the percentages are of those energies' mean size.", "method": "Plane-wave PAW DFT in our DFT code. rev-vdW-DF2 made the structures and vibrations, from starts that learned potentials proposed, and r²SCAN+rVV10, optB88-vdW and RPBE are single points on those structures. optB88-vdW is close kin to rev-vdW-DF2, so their agreement shows little, and RPBE has no dispersion, so it binds large fragments too weakly. A star marks what is adsorbed. Each fragment is alone in its cell on a clean face, where a film that grows is crowded and rough. Energies are electronic, with no zero-point energy unless they say so. The slab is Al32Ir32, with its lowest 32 atoms held, in a cell of 1.02 nm² by 25 Å, with a dipole correction. Its k-mesh is 2×2 shifted for structures and 3×3 for energies, which are extrapolated from a Gaussian smearing of 0.2 eV. Each energy had a search for lower electronic states. rev-vdW-DF2's also tested for a magnet, and the other methods have spin only where it found one. Wavenumbers are with the slab held still, so by the reduced mass the stretch of a bond to one of its atoms is too low, by up to about half where that atom is much the lighter. Reactants and products are each at their lowest found, and apart, from runs that aren't among those timed here. For a metal complex that any cycle doses, a whole silane, H2, O2, O3 and N2O, that is only among the forms in which it lands from the gas. Atoms count as bonded within 1.22 times the sum of their covalent radii plus 0.1 Å, and hollows of different stacking aren't told apart.", "search": "The learned potential PET-MAD began 18 scans and 40 guesses with the bonds half made, and refined the lowest, which it also tried at 24 other places. Another learned potential climbed from 32 copies of the lowest tops. DFT tried 3 of the lowest paths, and a lower one may exist. Moves between sites and conformers are taken to be faster than the step. One calculator jumped between all these structures, which is the likely cause of any warning on its trajectory's energy.", "known_errors": ["Against 15 barriers of small molecules on Ru, Rh, Ir and NiAl, derived from measurements (three are those of functionals that match molecular beams, one of them RPBE), the mean absolute error was 0.41 eV (46% of the mean size) in rev-vdW-DF2, 0.50 (55%) in r²SCAN+rVV10, 0.35 (39%) in optB88-vdW and 0.16 (18%) in RPBE. On average rev-vdW-DF2 put the 7 from the gas 0.56 eV (77%) too low, the 5 splittings on the surface 0.29 eV (31%) too low and the 3 recombinations 0.28 eV (22%) too high. In rev-vdW-DF2, 29 differences between them of over 0.2 eV (0.87 on average) were 58% off, and 86% had the right sign. So rev-vdW-DF2 missed our pass mark (0.2 eV and 25%, with differences under 50% off and 85% right in sign). RPBE met it. Trends between faces are barely tested. No measured case had a halogen, a precursor or a large ligand, or was on Mo or a silicide.", "In all 26 whole reactions that were checked against tabulated enthalpies (of metal halides, carbonyls and RuO₄), all four methods put the way from the gaseous precursor to the film too far uphill, by a mean 1.6 to 1.9 eV a molecule (47% to 57% of the mean size). Their spread doesn't show this error, and how it's shared among the steps is unknown.", "A random 162 steps were searched again on PET-MAD alone, about three times as hard and from another seed. In rev-vdW-DF2 its top was over 0.1 eV lower (about 14% of a typical barrier) in 24, and that much higher in 11. Only 10 of the lower ones were converged saddles that lead to the products, and those were at most 0.5 eV lower.", "As a test of the program alone, VASP made r²SCAN+rVV10 single points on the same structures for 1099 steps of smaller fragments without spin. Its barriers differed from our DFT code's by a mean 0.004 eV (0.6% of their mean size), and by at most 0.03."], "outcome": "The top is a saddle that was converged on DFT's forces, with a negative curvature along its mode. DFT relaxations from its two sides gave the structures before and after it. Those could stop at 0.05 eV/Å, so either may be a shelf and no true minimum.", "top_above_the_reactants_eV": {"rev-vdW-DF2": 0.21, "r²SCAN+rVV10": 0.23, "optB88-vdW": 0.22, "RPBE": 0.21, "range": "0.02 eV, 9% of their mean size (0.02 eV without RPBE)"}, "reaction_energy_eV": {"rev-vdW-DF2": -0.57, "r²SCAN+rVV10": -0.51, "optB88-vdW": -0.6, "RPBE": -0.67, "range": "0.16 eV, 27% of their mean size (0.09 eV without RPBE)", "signs": "agree"}, "rates": {"about": "By transition-state theory, at kT/h over the highest in free energy of the top and the two sides, with no tunnelling, diffusion or count of equivalent paths. Where two fragments meet, a constant is per site, and is to be multiplied by both coverages. The adsorbate's atoms vibrate harmonically on a rigid slab, with imaginary modes and those under 50 cm⁻¹ raised to that, which understates the entropy of what is loosely bound.", "°C": [200, 300, 400], "forward": {"rev-vdW-DF2_zero_point_change_to_the_top_eV": -0.01, "rev-vdW-DF2_prefactor_over_the_top_at_300_°C_per_s": "2.6e+12", "log10_rate_constant_per_s": {"rev-vdW-DF2": [10.3, 10.7, 10.9], "r²SCAN+rVV10": [10.0, 10.5, 10.8], "optB88-vdW": [10.2, 10.6, 10.9], "RPBE": [10.3, 10.7, 11.0], "range": [0.3, 0.2, 0.2], "range_without_RPBE": [0.3, 0.2, 0.1]}}, "backward": {"rev-vdW-DF2_zero_point_change_to_the_top_eV": 0.01, "rev-vdW-DF2_prefactor_over_the_top_at_300_°C_per_s": "5.1e+11", "log10_rate_constant_per_s": {"rev-vdW-DF2": [3.3, 4.8, 5.8], "r²SCAN+rVV10": [3.8, 5.1, 6.1], "optB88-vdW": [2.9, 4.4, 5.5], "RPBE": [2.3, 3.9, 5.1], "range": [1.5, 1.2, 1.0], "range_without_RPBE": [0.9, 0.7, 0.6]}}}, "in_rev-vdW-DF2": {"apart": {"Al(CH3)2Cl2*": "Al to 1 Al and 1 Ir; C to 1 Al and 1 Ir; Cl to 1 Ir (×2)", "Al(CH3)2Cl*": "Al to 2 Al and 2 Ir; C to 1 Ir; Cl to 1 Al", "Cl*": "Cl to 2 Al and 1 Ir"}, "along_the_path": {"before": {"eV_against_the_top_on_the_structures_mesh": -0.2, "parting_Al1–Cl11_Å": 2.39, "bonded": "Al to 1 Al and 1 Ir; C to 1 Al and 1 Ir; Cl to 1 Ir (×2)"}, "top": {"eV_against_the_top_on_the_structures_mesh": 0.0, "parting_Al1–Cl11_Å": 2.93, "bonded": "Al to 1 Al and 1 Ir; C to 1 Ir; Cl to 1 Ir; Cl to 1 Al and 1 Ir"}, "after": {"eV_against_the_top_on_the_structures_mesh": -0.84, "parting_Al1–Cl11_Å": 4.16, "bonded": "Al to 2 Al and 2 Ir; C to 1 Ir; Cl to 1 Al; Cl to 1 Al and 1 Ir"}}, "at_the_top": {"bonds_to_the_slab_Å": {"Al1–Ir(s)": [2.48], "Al1–Al(s)": [2.89], "C6–Ir(s)": [2.28], "Cl10–Ir(s)": [2.53], "Cl11–Ir(s)": [2.47], "Cl11–Al(s)": [2.56]}, "own_bonds_Å": {"Al1–C2": 1.96, "Al1–C6": 2.26, "Al1–Cl10": 2.29}, "bader_charge_e": -0.28, "bader_charges_e": {"Al1": 2.14, "C2": -0.69, "C6": -0.44, "Cl10": -0.68, "Cl11": -0.63}, "work_function_eV": {"clean": 5.22, "with_it": 4.8}, "d_band_centre_of_the_bonded_atoms_when_clean_eV": -1.69, "largest_move_of_a_slab_atom_Å": 0.29, "wavenumbers_cm-1": "50i 51 78 100 115 145 148 171 191 199 226 252 275 286 322 378 639 674 689 752 801 1185 1270 1378 1398 1404 1462 2794 2806 2934 2997 3012 3023", "structure_Å": "Al1 0.00 0.00 2.23; C2 -0.14 0.57 4.10; H3 0.37 -0.15 4.75; H4 0.30 1.56 4.26; H5 -1.20 0.62 4.40; C6 2.24 0.06 1.99; H7 3.30 -0.26 1.89; H8 2.28 1.00 2.56; H9 1.93 -0.77 2.68; Cl10 -0.62 -2.20 2.39; Cl11 -1.32 2.60 1.99; Al(s) -1.55 0.28 -0.19; Ir(s) 1.11 0.30 0.03; Ir(s) -0.61 -2.21 -0.14; Al(s) 0.32 2.78 0.03; Ir(s) -2.39 2.81 -0.22"}}, "run_times": ["a search for a fragment's poses with the learned potential PET-MAD (75 atoms): 463 s on 16 vCPUs (AMD EPYC).", "a search for a step's saddles with the learned potential PET-MAD (75 atoms): 778 s on 16 vCPUs (AMD EPYC).", "rev-vdW-DF2 search for a saddle and its ends in our DFT code, with the learned potential PET-MAD choosing the steps (75 atoms): 1,223 s on 16 vCPUs (Intel Xeon).", "rev-vdW-DF2 relaxation of a slab in our DFT code (64 atoms): 18 s on 16 vCPUs (AMD EPYC).", "rev-vdW-DF2 single point on a slab in our DFT code, with a search for lower electronic states, 3 runs (64 to 75 atoms): 13 to 232 s each on 16 vCPUs (AMD EPYC).", "r²SCAN+rVV10 single point on a slab in our DFT code, with a search for lower electronic states, 2 runs (64 to 75 atoms): 79 to 198 s each on 16 vCPUs (AMD EPYC, Intel Xeon).", "optB88-vdW single point on a slab in our DFT code, with a search for lower electronic states, 2 runs (64 to 75 atoms): 30 to 66 s each on 16 vCPUs (AMD EPYC, Intel Xeon).", "RPBE single point on a slab in our DFT code, with a search for lower electronic states, 2 runs (64 to 75 atoms): 19 to 53 s each on 16 vCPUs (AMD EPYC).", "searches for saddles and their ends with a learned potential, and not DFT (75 atoms): 22 s on one shared H100.", "rev-vdW-DF2 force constants of an adsorbate by finite differences in our DFT code, 2 runs (75 atoms): 555 to 809 s each on 16 vCPUs (Intel Xeon)."]}